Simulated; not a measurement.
{"material": "amorphous Al₀.₅Si₀.₅N₁.₁₇ on monolayer MoTe₂", "family": "amorphous insulators on monolayer channels", "design": {"channel": "MoTe2", "host": "Al", "guest": "Si", "share": 0.5, "nitrogen": 1}, "what": "one periodic stack of amorphous Al₀.₅Si₀.₅N₁.₁₇ and monolayer MoTe₂, with two interfaces", "formula": "Al43Mo12H8N103Si43Te24", "method": "A stack is periodic, with one perfect trigonal prismatic sheet of 12 formula units between the two faces of a film of the insulator. The film was melted and quenched alone by the learned potential PET-MAD, with every mass set to 25 u, and four hydrogens on each face, which extra anions balance (two H₂O in an oxide). Restraints kept it within 21 Å, the anions apart, and each hydrogen on an anion near its face. That potential, with D3's dispersion, laid the sheet on the film and set the stack's height. Then r²SCAN+rVV10 relaxed its atoms for up to about eight steps at Γ, and r²SCAN at one other k-point lined up the sheet and the film's middle by the potentials at their atoms. The insulator's edges are medians over 5 cells of the glass alone, which PET-MAD quenched and r²SCAN relaxed. They are from PBE0 with 1/ε∞ of exact exchange, in one snapshot of PET-MAD's zero-point and 300 K vibrations. The sheet is cut from the 2H crystal, as r²SCAN+rVV10 relaxes that. Its edges are the free sheet's in HSE06, each moved as spin–orbit coupling moves r²SCAN's. The code is our DFT code, but for the crystal, the spin–orbit shifts and the glass's ε∞, which are VASP's.", "check_against_measurements": {"summary": "This method failed its check, against 20 barriers for holes by photoemission on MoS₂ and WS₂ of one or more layers. A change of insulator was 1.31 eV off (root mean square), where 0.5 was allowed and predicting no change gives 1.28. The values were 1.0 eV off, and the worst, one each of TiO₂ and ZnO, 2.5 eV. Three changes of channel on silica were 0.95 eV off, against 0.57. Six conduction edges by internal photoemission were from 0.4 eV too low to 1.4 eV too high. These figures are from before hydrogen was tethered to the anions in the melt. The channel's gap, which the barrier for electrons subtracts, is unchecked, as are the density, the permittivity and the bonds.", "properties": {}}, "caveats": ["The barriers rest on the dipoles of the film's faces, which the potential and the assumed amount of hydrogen set, and the standard errors leave that out. The potential feels no long-range field, and nothing keeps a film unpolarised. So a stack's barriers are for the film's middle, between faces whose own can differ by 2 eV. An insulator that is grown on a sheet may meet it quite differently, and its screening of the sheet's gap isn't included.", "A stack has a gap if r²SCAN gives it over 0.3 eV at its one k-point. The others are averaged in, and the mean is unsound if they are the majority.", "By our own rule, a cell is partly crystallised if its cations' strongest Bragg peak is over half a perfect crystal's. Glassy ones have 0.15 to 0.4 of it, and some lie between.", "The hybrid's gaps of these glasses can miss those of real films by about 2 eV either way. Silica's is 9.9 eV against a measured 8.9 (Afanas'ev and Stesmans, 2000).", "The quick quench leaves defects in some films, such as molecules of water, or silicon with under four anions."], "this_stack": {"electron_barrier_ev": 1.512, "hole_barrier_ev": 1.378, "r2scan_gap_at_one_k_point_ev": 0.05}, "mean_of_all_stacks": {"electron_barrier_ev": 1.629, "hole_barrier_ev": 1.261, "percent_with_a_gap": 62.5}, "partly_crystallised": false, "strongest_bragg_peak_of_the_cations": 0.221, "closest_pair_across_without_hydrogen": {"atoms": "Te–N", "angstrom": 3.16}, "hydrogens_on_no_anion": 0, "oxygens_with_two_or_more_hydrogens": 0, "silicons_with_under_four_anions": 4, "quench_ps": 14.1, "structure_from_learned_potential": {"lattice_angstrom": [[12.271, 0.0, 0.0], [-6.135, 10.627, 0.0], [0.0, 0.0, 27.018]], "sites_fractional": [["Mo", 0.2064, 0.6582, 0.0617], ["Te", 0.8739, 0.3251, 0.9955], ["Te", 0.8752, 0.3264, 0.1281], ["Mo", 0.3736, 0.9931, 0.0621], ["Te", 0.0401, 0.6584, 0.9951], ["Te", 0.0402, 0.6591, 0.1281], ["Mo", 0.2076, 0.1582, 0.0635], ["Te", 0.8732, 0.8251, 0.9963], ["Te", 0.8762, 0.8251, 0.1286], ["Mo", 0.374, 0.4924, 0.0627], ["Te", 0.0409, 0.1572, 0.9969], ["Te", 0.0403, 0.1589, 0.1293], ["Mo", 0.5405, 0.8267, 0.0621], ["Te", 0.2074, 0.4911, 0.9953], ["Te", 0.2064, 0.4923, 0.1285], ["Mo", 0.5412, 0.3254, 0.0644], ["Te", 0.2079, 0.9938, 0.9954], ["Te", 0.2076, 0.9912, 0.1294], ["Mo", 0.7074, 0.6586, 0.0629], ["Te", 0.3749, 0.3242, 0.9977], ["Te", 0.3736, 0.3264, 0.13], ["Mo", 0.8734, 0.9919, 0.063], ["Te", 0.5404, 0.6585, 0.9961], ["Te", 0.5412, 0.6619, 0.1286], ["Mo", 0.7074, 0.16, 0.0625], ["Te", 0.3732, 0.8258, 0.9957], ["Te", 0.3726, 0.8255, 0.1282], ["Mo", 0.8739, 0.492, 0.0619], ["Te", 0.5405, 0.1607, 0.9963], ["Te", 0.5402, 0.1571, 0.13], ["Mo", 0.0425, 0.8265, 0.0615], ["Te", 0.7052, 0.4907, 0.9967], ["Te", 0.7091, 0.4928, 0.1301], ["Mo", 0.0409, 0.3255, 0.062], ["Te", 0.7073, 0.9928, 0.9962], ["Te", 0.7064, 0.9936, 0.129], ["Si", 0.2525, 0.9192, 0.7255], ["N", 0.4677, 0.2556, 0.7939], ["N", 0.7308, 0.2264, 0.3559], ["N", 0.2041, 0.5814, 0.445], ["N", 0.3859, 0.5312, 0.4675], ["Si", 0.4782, 0.6494, 0.4281], ["N", 0.166, 0.2529, 0.4678], ["N", 0.8374, 0.4537, 0.3875], ["N", 0.6568, 0.5572, 0.6938], ["N", 0.1746, 0.6408, 0.6113], ["Al", 0.3924, 0.4877, 0.6769], ["Al", 0.8183, 0.1709, 0.2604], ["Al", 0.3254, 0.4434, 0.5717], ["Al", 0.5826, 0.0074, 0.5854], ["Al", 0.6637, 0.9345, 0.4183], ["Al", 0.7796, 0.8471, 0.6915], ["N", 0.9329, 0.2012, 0.5366], ["Si", 0.5017, 0.6162, 0.3357], ["N", 0.5711, 0.0121, 0.6962], ["N", 0.1079, 0.037, 0.2361], ["N", 0.3518, 0.0704, 0.3786], ["Al", 0.1938, 0.5459, 0.6609], ["Si", 0.1075, 0.6098, 0.7336], ["Si", 0.1238, 0.2698, 0.6457], ["N", 0.3287, 0.9351, 0.6697], ["N", 0.0358, 0.8381, 0.8092], ["Al", 0.8899, 0.4256, 0.806], ["N", 0.7583, 0.8762, 0.378], ["N", 0.9665, 0.165, 0.2632], ["N", 0.8391, 0.5281, 0.5005], ["N", 0.3948, 0.6414, 0.372], ["Al", 0.7199, 0.5193, 0.7618], ["N", 0.1133, 0.7597, 0.7236], ["Al", 0.1038, 0.2936, 0.5312], ["N", 0.1913, 0.9578, 0.4636], ["N", 0.1269, 0.9325, 0.6382], ["Al", 0.5754, 0.4306, 0.5458], ["Si", 0.7965, 0.9432, 0.6], ["N", 0.9377, 0.8639, 0.6976], ["N", 0.4446, 0.1175, 0.4605], ["Al", 0.9438, 0.9986, 0.2519], ["Al", 0.3029, 0.3429, 0.3529], ["N", 0.8671, 0.2991, 0.8462], ["N", 0.4711, 0.6288, 0.7194], ["N", 0.3394, 0.3548, 0.8893], ["Si", 0.6251, 0.1764, 0.6758], ["N", 0.9886, 0.9709, 0.4397], ["Al", 0.1359, 0.0813, 0.4697], ["N", 0.5843, 0.3318, 0.3922], ["N", 0.953, 0.9942, 0.6147], ["N", 0.8765, 0.7284, 0.3922], ["Al", 0.7826, 0.3707, 0.5257], ["N", 0.2065, 0.46, 0.5369], ["Al", 0.5296, 0.7275, 0.6066], ["N", 0.7004, 0.6147, 0.5593], ["Al", 0.8764, 0.6474, 0.5475], ["N", 0.7391, 0.3916, 0.7836], ["N", 0.5748, 0.2561, 0.7083], ["Si", 0.7056, 0.3564, 0.3532], ["N", 0.5993, 0.2871, 0.5343], ["Si", 0.2781, 0.9828, 0.6183], ["Si", 0.414, 0.7276, 0.7305], ["N", 0.03, 0.5785, 0.7898], ["Al", 0.2528, 0.1986, 0.7247], ["Al", 0.5828, 0.1448, 0.4943], ["N", 0.0108, 0.2839, 0.7492], ["Al", 0.2783, 0.1988, 0.5661], ["N", 0.1046, 0.146, 0.6877], ["N", 0.6098, 0.1266, 0.7918], ["N", 0.2501, 0.6135, 0.7327], ["N", 0.5779, 0.7282, 0.2953], ["Al", 0.0066, 0.767, 0.6668], ["N", 0.5842, 0.1434, 0.616], ["N", 0.426, 0.5592, 0.6162], ["N", 0.5202, 0.1018, 0.3005], ["N", 0.3459, 0.7239, 0.5244], ["N", 0.4012, 0.3482, 0.7063], ["Al", 0.3481, 0.0907, 0.8006], ["Al", 0.9439, 0.3257, 0.6958], ["N", 0.775, 0.2163, 0.6906], ["Si", 0.6987, 0.7395, 0.5277], ["Al", 0.9845, 0.5301, 0.6189], ["Si", 0.3265, 0.9821, 0.4326], ["N", 0.7409, 0.2534, 0.2347], ["N", 0.3663, 0.1416, 0.6008], ["Si", 0.7447, 0.7407, 0.4062], ["N", 0.3793, 0.3197, 0.4157], ["Si", 0.9877, 0.9388, 0.5617], ["N", 0.1413, 0.0484, 0.5392], ["Si", 0.335, 0.3685, 0.4698], ["Si", 0.163, 0.9117, 0.526], ["N", 0.5836, 0.3896, 0.6141], ["N", 0.1577, 0.6246, 0.3622], ["N", 0.2259, 0.0878, 0.8409], ["Si", 0.6328, 0.0817, 0.3292], ["N", 0.9026, 0.6309, 0.6208], ["N", 0.9885, 0.0156, 0.7854], ["Si", 0.4475, 0.2085, 0.4114], ["N", 0.1952, 0.2755, 0.5909], ["N", 0.7917, 0.8676, 0.2322], ["Si", 0.372, 0.0136, 0.3213], ["Al", 0.7493, 0.1498, 0.8231], ["N", 0.5282, 0.7959, 0.4481], ["Al", 0.2191, 0.2341, 0.8492], ["N", 0.0262, 0.5011, 0.6862], ["Al", 0.9356, 0.9881, 0.3759], ["Al", 0.8344, 0.3102, 0.4109], ["Si", 0.2716, 0.1602, 0.2619], ["N", 0.5668, 0.5125, 0.7839], ["Si", 0.5328, 0.4138, 0.2747], ["N", 0.0223, 0.1593, 0.3682], ["Al", 0.8888, 0.5716, 0.435], ["N", 0.7521, 0.0581, 0.6121], ["Al", 0.931, 0.0671, 0.8371], ["Si", 0.0689, 0.1983, 0.3089], ["N", 0.7182, 0.7812, 0.7571], ["Si", 0.1742, 0.6965, 0.4233], ["N", 0.4323, 0.2642, 0.2503], ["N", 0.2164, 0.409, 0.6793], ["Al", 0.6912, 0.703, 0.257], ["N", 0.2206, 0.2403, 0.3007], ["N", 0.6528, 0.3894, 0.2973], ["Si", 0.6022, 0.2596, 0.7716], ["Si", 0.2285, 0.5473, 0.3853], ["Al", 0.9745, 0.122, 0.7375], ["Si", 0.8896, 0.243, 0.5907], ["N", 0.5816, 0.7685, 0.5423], ["N", 0.2169, 0.035, 0.7448], ["Si", 0.1159, 0.9934, 0.8003], ["Al", 0.6643, 0.8873, 0.3209], ["N", 0.8629, 0.6605, 0.7611], ["Al", 0.5361, 0.4464, 0.3868], ["N", 0.7922, 0.6679, 0.2946], ["N", 0.7663, 0.0099, 0.8221], ["N", 0.5759, 0.9499, 0.3673], ["N", 0.4611, 0.4586, 0.3256], ["N", 0.3345, 0.8606, 0.3206], ["Al", 0.1751, 0.742, 0.3194], ["Si", 0.2923, 0.7609, 0.5772], ["N", 0.4493, 0.8404, 0.6114], ["N", 0.3937, 0.3563, 0.528], ["Si", 0.5158, 0.9862, 0.7628], ["N", 0.708, 0.0316, 0.2893], ["Al", 0.8451, 0.9348, 0.4753], ["N", 0.0565, 0.1926, 0.8684], ["Al", 0.5876, 0.2376, 0.2613], ["N", 0.267, 0.3139, 0.7821], ["Si", 0.7369, 0.0661, 0.679], ["N", 0.2661, 0.0302, 0.2871], ["N", 0.5351, 0.8559, 0.7713], ["N", 0.7556, 0.2451, 0.4774], ["Si", 0.9184, 0.7616, 0.3282], ["Si", 0.6952, 0.9064, 0.7734], ["Si", 0.5309, 0.2341, 0.5915], ["Si", 0.1081, 0.9383, 0.2841], ["N", 0.7991, 0.0027, 0.7183], ["N", 0.2592, 0.8869, 0.5659], ["N", 0.3658, 0.9548, 0.7709], ["N", 0.5877, 0.6192, 0.3949], ["N", 0.3132, 0.8396, 0.4242], ["Si", 0.857, 0.1855, 0.4806], ["Al", 0.016, 0.8302, 0.4412], ["Al", 0.1812, 0.3889, 0.7485], ["N", 0.8315, 0.8986, 0.5431], ["N", 0.0593, 0.7837, 0.3029], ["N", 0.0495, 0.7022, 0.4418], ["N", 0.9863, 0.2655, 0.639], ["Si", 0.2775, 0.5761, 0.4967], ["N", 0.9655, 0.2923, 0.4381], ["Si", 0.432, 0.8785, 0.6708], ["N", 0.1953, 0.3965, 0.3775], ["N", 0.8747, 0.3743, 0.5839], ["Al", 0.7201, 0.5681, 0.6276], ["Si", 0.599, 0.6249, 0.7397], ["Si", 0.505, 0.8306, 0.5079], ["Si", 0.0421, 0.9936, 0.6628], ["N", 0.6913, 0.8178, 0.6356], ["N", 0.7874, 0.0377, 0.4589], ["N", 0.5538, 0.9872, 0.5198], ["Si", 0.0075, 0.706, 0.7802], ["Si", 0.0802, 0.2755, 0.4128], ["Al", 0.897, 0.8238, 0.7673], ["N", 0.5862, 0.5365, 0.233], ["Al", 0.5479, 0.376, 0.6797], ["N", 0.9744, 0.928, 0.3176], ["Al", 0.4099, 0.8268, 0.373], ["N", 0.9997, 0.8153, 0.5338], ["N", 0.7477, 0.7581, 0.4681], ["Si", 0.4333, 0.3702, 0.7734], ["H", 0.7981, 0.3473, 0.2289], ["H", 0.7354, 0.9002, 0.2193], ["H", 0.7751, 0.578, 0.2916], ["H", 0.5087, 0.5252, 0.2147], ["H", 0.4256, 0.3631, 0.8874], ["H", 0.9468, 0.2999, 0.8573], ["H", 0.0492, 0.231, 0.9004], ["H", 0.3543, 0.4438, 0.8859]]}, "structure_after_r2scan": {"lattice_angstrom": [[12.271, 0.0, 0.0], [-6.135, 10.627, 0.0], [0.0, 0.0, 27.018]], "sites_fractional": [["Mo", 0.2961, 0.6978, 0.0578], ["Te", 0.9623, 0.3662, 0.9915], ["Te", 0.9621, 0.3655, 0.1245], ["Mo", 0.4596, 0.0313, 0.0564], ["Te", 0.1288, 0.699, 0.9915], ["Te", 0.1298, 0.6999, 0.1243], ["Mo", 0.2967, 0.1963, 0.0578], ["Te", 0.9615, 0.8663, 0.9916], ["Te", 0.9619, 0.8632, 0.1258], ["Mo", 0.4614, 0.531, 0.0567], ["Te", 0.1292, 0.1969, 0.9929], ["Te", 0.1317, 0.2003, 0.1253], ["Mo", 0.629, 0.8675, 0.0576], ["Te", 0.2944, 0.531, 0.9906], ["Te", 0.2965, 0.5318, 0.1246], ["Mo", 0.6306, 0.3661, 0.0586], ["Te", 0.2941, 0.0311, 0.9895], ["Te", 0.2959, 0.0312, 0.1251], ["Mo", 0.7962, 0.6983, 0.0582], ["Te", 0.4639, 0.3639, 0.9914], ["Te", 0.4617, 0.365, 0.124], ["Mo", 0.9621, 0.0309, 0.0598], ["Te", 0.6302, 0.6999, 0.9912], ["Te", 0.6274, 0.6989, 0.1233], ["Mo", 0.7946, 0.1991, 0.0577], ["Te", 0.4617, 0.8645, 0.9905], ["Te", 0.4613, 0.8662, 0.1241], ["Mo", 0.9618, 0.5329, 0.0581], ["Te", 0.629, 0.1997, 0.9907], ["Te", 0.6254, 0.1959, 0.1238], ["Mo", 0.1294, 0.8674, 0.0576], ["Te", 0.7956, 0.5322, 0.9913], ["Te", 0.7959, 0.5322, 0.1259], ["Mo", 0.1294, 0.3658, 0.0581], ["Te", 0.7981, 0.0335, 0.9916], ["Te", 0.7948, 0.0343, 0.125], ["Si", 0.233, 0.9104, 0.727], ["N", 0.449, 0.2474, 0.7954], ["N", 0.7158, 0.2202, 0.3576], ["N", 0.1907, 0.5756, 0.4452], ["N", 0.3711, 0.5247, 0.4676], ["Si", 0.4629, 0.6432, 0.4283], ["N", 0.1504, 0.2455, 0.4682], ["N", 0.8222, 0.4462, 0.3894], ["N", 0.639, 0.549, 0.6952], ["N", 0.1575, 0.6323, 0.6127], ["Al", 0.3736, 0.4796, 0.6782], ["Al", 0.8073, 0.1616, 0.2576], ["Al", 0.3093, 0.4363, 0.5726], ["Al", 0.5649, 0.9997, 0.5866], ["Al", 0.6504, 0.9277, 0.4194], ["Al", 0.7618, 0.8392, 0.6928], ["N", 0.9176, 0.1938, 0.538], ["Si", 0.489, 0.6114, 0.3352], ["N", 0.5526, 0.004, 0.6976], ["N", 0.099, 0.0311, 0.2362], ["N", 0.3382, 0.0645, 0.3788], ["Al", 0.1745, 0.5384, 0.6626], ["Si", 0.0876, 0.6013, 0.7355], ["Si", 0.1064, 0.2628, 0.647], ["N", 0.3095, 0.9263, 0.671], ["N", 0.0201, 0.8314, 0.8109], ["Al", 0.8705, 0.418, 0.809], ["N", 0.744, 0.8698, 0.3785], ["N", 0.9548, 0.1558, 0.2617], ["N", 0.8244, 0.5212, 0.5016], ["N", 0.3812, 0.6373, 0.3716], ["Al", 0.7011, 0.5111, 0.7632], ["N", 0.0933, 0.7512, 0.7251], ["Al", 0.088, 0.2865, 0.5316], ["N", 0.1764, 0.9509, 0.4643], ["N", 0.1088, 0.9255, 0.6396], ["Al", 0.5574, 0.4224, 0.547], ["Si", 0.7802, 0.9363, 0.6009], ["N", 0.9194, 0.8553, 0.6991], ["N", 0.431, 0.1117, 0.4604], ["Al", 0.9328, 0.9905, 0.2488], ["Al", 0.2881, 0.3365, 0.3528], ["N", 0.846, 0.2912, 0.8495], ["N", 0.4524, 0.6209, 0.7206], ["N", 0.32, 0.3483, 0.8923], ["Si", 0.6067, 0.1686, 0.6771], ["N", 0.9745, 0.9638, 0.4395], ["Al", 0.1205, 0.0742, 0.4706], ["N", 0.5695, 0.3262, 0.3926], ["N", 0.9367, 0.9884, 0.6161], ["N", 0.8622, 0.722, 0.3919], ["Al", 0.7671, 0.3638, 0.5268], ["N", 0.1911, 0.4525, 0.5372], ["Al", 0.5134, 0.7192, 0.6075], ["N", 0.6831, 0.6059, 0.56], ["Al", 0.86, 0.6403, 0.5485], ["N", 0.7207, 0.3832, 0.785], ["N", 0.5558, 0.2478, 0.7096], ["Si", 0.6917, 0.3505, 0.3542], ["N", 0.5823, 0.2798, 0.5353], ["Si", 0.2603, 0.9751, 0.6195], ["Si", 0.395, 0.719, 0.7326], ["N", 0.0102, 0.5703, 0.7916], ["Al", 0.234, 0.1905, 0.7266], ["Al", 0.5673, 0.1379, 0.4958], ["N", 0.9912, 0.2754, 0.7513], ["Al", 0.261, 0.1914, 0.5672], ["N", 0.0861, 0.1386, 0.6895], ["N", 0.5905, 0.1179, 0.7934], ["N", 0.2311, 0.6057, 0.7347], ["N", 0.5684, 0.7241, 0.2953], ["Al", 0.9888, 0.7598, 0.6678], ["N", 0.5658, 0.1351, 0.6172], ["N", 0.4112, 0.5503, 0.6173], ["N", 0.5088, 0.0953, 0.3009], ["N", 0.3297, 0.7166, 0.5254], ["N", 0.3822, 0.3399, 0.7078], ["Al", 0.329, 0.0823, 0.8018], ["Al", 0.9252, 0.3174, 0.6974], ["N", 0.7565, 0.2081, 0.6921], ["Si", 0.6826, 0.7318, 0.5283], ["Al", 0.9656, 0.5214, 0.62], ["Si", 0.3114, 0.9755, 0.4333], ["N", 0.7299, 0.2474, 0.2357], ["N", 0.3488, 0.1338, 0.6019], ["Si", 0.7304, 0.7345, 0.4065], ["N", 0.3646, 0.3138, 0.4161], ["Si", 0.9721, 0.9314, 0.5635], ["N", 0.1244, 0.0408, 0.5399], ["Si", 0.3192, 0.3621, 0.4704], ["Si", 0.1456, 0.9032, 0.5268], ["N", 0.5662, 0.3816, 0.6155], ["N", 0.1424, 0.6178, 0.3626], ["N", 0.2081, 0.0811, 0.8426], ["Si", 0.6225, 0.0764, 0.33], ["N", 0.8838, 0.6226, 0.6223], ["N", 0.9683, 0.0062, 0.7873], ["Si", 0.4321, 0.2042, 0.4121], ["N", 0.1784, 0.2686, 0.5922], ["N", 0.782, 0.8588, 0.2279], ["Si", 0.3597, 0.0073, 0.3219], ["Al", 0.7295, 0.142, 0.8255], ["N", 0.5114, 0.7898, 0.4483], ["Al", 0.2007, 0.2268, 0.8515], ["N", 0.0073, 0.4929, 0.6878], ["Al", 0.9209, 0.9815, 0.3755], ["Al", 0.8185, 0.3026, 0.413], ["Si", 0.2589, 0.1532, 0.2615], ["N", 0.5478, 0.5042, 0.7848], ["Si", 0.5185, 0.4079, 0.274], ["N", 0.0075, 0.1528, 0.3676], ["Al", 0.8748, 0.5661, 0.4364], ["N", 0.7355, 0.0511, 0.6132], ["Al", 0.9107, 0.0585, 0.8394], ["Si", 0.0554, 0.19, 0.3082], ["N", 0.6992, 0.7736, 0.758], ["Si", 0.1595, 0.6897, 0.4237], ["N", 0.4199, 0.2575, 0.25], ["N", 0.198, 0.4019, 0.681], ["Al", 0.6796, 0.6973, 0.2554], ["N", 0.2073, 0.2326, 0.3008], ["N", 0.6376, 0.3822, 0.2984], ["Si", 0.5837, 0.2511, 0.7732], ["Si", 0.2142, 0.5409, 0.3855], ["Al", 0.9555, 0.1138, 0.7394], ["Si", 0.8726, 0.2349, 0.5921], ["N", 0.5653, 0.7608, 0.5429], ["N", 0.1985, 0.0275, 0.7467], ["Si", 0.0972, 0.986, 0.8024], ["Al", 0.6517, 0.8816, 0.3218], ["N", 0.8421, 0.6531, 0.7654], ["Al", 0.5208, 0.4405, 0.3863], ["N", 0.7808, 0.6619, 0.2934], ["N", 0.747, 0.0021, 0.8234], ["N", 0.5643, 0.945, 0.3681], ["N", 0.4466, 0.4527, 0.3252], ["N", 0.3236, 0.8548, 0.3216], ["Al", 0.1629, 0.7366, 0.3199], ["Si", 0.2753, 0.7528, 0.5783], ["N", 0.4323, 0.8321, 0.6128], ["N", 0.3766, 0.3487, 0.5288], ["Si", 0.4968, 0.978, 0.7643], ["N", 0.6976, 0.0269, 0.2899], ["Al", 0.8322, 0.9272, 0.4762], ["N", 0.037, 0.1828, 0.8706], ["Al", 0.5761, 0.2329, 0.2613], ["N", 0.2487, 0.3065, 0.7841], ["Si", 0.7186, 0.0582, 0.6802], ["N", 0.2544, 0.0241, 0.2879], ["N", 0.5156, 0.8466, 0.7727], ["N", 0.7399, 0.2371, 0.4787], ["Si", 0.905, 0.7554, 0.328], ["Si", 0.6764, 0.899, 0.7746], ["Si", 0.5134, 0.2262, 0.5927], ["Si", 0.0959, 0.9325, 0.2846], ["N", 0.7806, 0.9947, 0.7196], ["N", 0.2422, 0.8792, 0.5672], ["N", 0.3473, 0.9478, 0.7721], ["N", 0.5728, 0.6133, 0.3945], ["N", 0.299, 0.8336, 0.4242], ["Si", 0.8416, 0.1772, 0.4819], ["Al", 0.0034, 0.8253, 0.439], ["Al", 0.1617, 0.3803, 0.7504], ["N", 0.8157, 0.8902, 0.5443], ["N", 0.0475, 0.7787, 0.3038], ["N", 0.0357, 0.6972, 0.4426], ["N", 0.9689, 0.2583, 0.6405], ["Si", 0.2625, 0.5693, 0.4972], ["N", 0.9493, 0.2833, 0.4386], ["Si", 0.4132, 0.8704, 0.6722], ["N", 0.1808, 0.39, 0.3775], ["N", 0.8561, 0.3652, 0.5852], ["Al", 0.7018, 0.5598, 0.6289], ["Si", 0.5806, 0.6172, 0.7408], ["Si", 0.4887, 0.8234, 0.5085], ["Si", 0.0237, 0.9859, 0.6645], ["N", 0.6755, 0.8103, 0.6364], ["N", 0.7727, 0.0289, 0.4608], ["N", 0.5365, 0.9799, 0.5209], ["Si", 0.988, 0.6979, 0.7823], ["Si", 0.0647, 0.2684, 0.4127], ["Al", 0.8789, 0.8172, 0.7694], ["N", 0.5738, 0.5309, 0.2327], ["Al", 0.5292, 0.3681, 0.6812], ["N", 0.9609, 0.9217, 0.317], ["Al", 0.3985, 0.8201, 0.3744], ["N", 0.9836, 0.8078, 0.5362], ["N", 0.7318, 0.7508, 0.4685], ["Si", 0.4148, 0.362, 0.7751], ["H", 0.7853, 0.3361, 0.2224], ["H", 0.7244, 0.8909, 0.2158], ["H", 0.7656, 0.5727, 0.2895], ["H", 0.5008, 0.5174, 0.2107], ["H", 0.4083, 0.3626, 0.8877], ["H", 0.9253, 0.2914, 0.8606], ["H", 0.0295, 0.2246, 0.9016], ["H", 0.3289, 0.435, 0.8908]]}, "definitions": "The barrier for holes is the channel's valence edge less the insulator's, and that for electrons is the insulator's conduction edge less the channel's. By our own rule, the glass's valence edge passes over one filled level for every 20 anions, which in oxides usually puts it 0.2 to 0.7 eV under the highest, and with nitrogen can put it further. Its conduction edge passes over up to as many empty levels that are spread over fewer than ten atoms.", "run_times": ["r²SCAN and HSE06 on the channel in our DFT code, 2 runs (3 to 12 atoms): 17 to 235 s each on 16 vCPUs (AMD EPYC, Intel Xeon).", "melt, quench and vibrations of the glass with PET-MAD, 6 runs (130 atoms): 1,259 to 3,785 s each on 4 vCPUs (AMD EPYC, Intel Xeon).", "r²SCAN relaxation of the glass in our DFT code, 5 runs (130 atoms): 117 to 394 s each on 16 vCPUs (AMD EPYC, Intel Xeon).", "levels of the glass in our DFT code, once with HSE06 and twice with dielectric-dependent PBE0, 5 runs (130 atoms): 137 to 277 s each on 16 vCPUs (AMD EPYC, Intel Xeon).", "r²SCAN relaxation of the glass in our DFT code, with no result: 255 s on 16 vCPUs (Intel Xeon).", "melt and quench of the film with PET-MAD, 16 runs (197 atoms): 2,802 to 4,890 s each on 4 vCPUs (AMD EPYC).", "relaxation of the sheet on the film with PET-MAD and D3, 16 runs (233 atoms): 451 to 1,094 s each on 4 vCPUs (AMD EPYC).", "r²SCAN+rVV10 relaxation of the stack in our DFT code, 16 runs (233 atoms): 116 to 344 s each on 16 vCPUs (AMD EPYC, Intel Xeon)."]}